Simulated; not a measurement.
{"formula": "MnI2·2H2O", "space_group": "C2/m", "property": "Bader charges", "method": {"name": "r²SCAN+U+rVV10 (U = 1.7 eV on Mn), with Bader's analysis of the density", "program": "our DFT code", "known_error": "In our tests on over 100 crystals, our DFT code's and VASP's mean charges of an element differed by 0.01 e in the median, and by about 0.3 e at most, in perchlorates, where our DFT code's match a calculation with all the electrons."}, "notes": ["A Bader charge is not an oxidation state: in a salt it's usually smaller, and in an alloy it also counts how the atoms share the space.", "Our own script averages the atoms' charges, and gives any maximum of the density on a bond between two like atoms of a non-metal or metalloid to those atoms.", "The values leave out spin–orbit coupling.", "The remaining notes are on the crystal's structure and ground state.", "In our tests on oxides of divalent Mn or Ni, the gap in r²SCAN with a U was mostly too narrow, by up to 1.8 eV.", "r²SCAN+U+rVV10 can choose the wrong magnetic order, or give one to a crystal that really has none."], "structure": {"cell": {"a": 8.277, "b": 9.187, "c": 4.163, "beta": 98.49}, "sites": [["Mn", "2a", 0, 0, 0], ["O", "4g", 0, 0.2302, 0], ["H", "8j", 0.0741, 0.293, 0.1414], ["I", "4i", 0.2522, 0, 0.5614]], "relaxed_in": "r²SCAN+U+rVV10 (U = 1.7 eV on Mn)", "starting_structure": "a calculated one, made by putting other elements into a structure from the Materials Project or the Crystallography Open Database and relaxing it with the learned potential PET-OMat"}, "values": {"mean_charges_e": {"Mn": 1.4, "O": -1.26, "H": 0.61, "I": -0.65}, "mean_basin_volumes_Å3": {"Mn": 12.2, "O": 19.2, "H": 2.5, "I": 48.0}}, "ground_state": {"method": "r²SCAN+U+rVV10", "program": "our DFT code", "energy_above_hull_meV_per_atom": 0, "magnetic_order": "antiferromagnetic"}, "run_times": {"this_property": ["Our DFT code, r²SCAN+U+rVV10 single point with Bader charges (18 atoms, 128 k-points, spin-polarised): 22 s on 16 vCPUs (AMD EPYC)."]}}